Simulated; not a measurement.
{"formula": "Sr2Ir3O9", "space_group": "I23", "property": "Mössbauer parameters", "of": {"nucleus": "193Ir"}, "method": {"name": "r²SCAN", "program": "dft", "known_error": "These runs use the DFT code's usual PAW data, as the ground state did."}, "notes": ["The hyperfine field rests on the calculated magnetic order, leaves out its orbital and dipolar parts, which can be as large, and isn't given as a value. It has hardly been tested at this nucleus, and may be several times off.", "Spin–orbit coupling is left out, which can move the gradients at and beside Ir. In our tests it moved some heavy elements' by next to nothing, and Bi's in Bi₂Se₃ by over half.", "The gradients are those of the magnetic state, whose order, uneven filling of the orbitals or slight distortion can give a site a gradient or an asymmetry that the structure's symmetry forbids.", "The gradient at Ir depends on how its open d shell is filled, which spin–orbit coupling, left out here, can change. In our tests on four salts of Fe with nearly degenerate d orbitals, the splittings were mostly 1.6 to 3 times too large.", "Where the asymmetry is near 1, the signs and Vzz's axis say little.", "The remaining notes are on the crystal's structure and ground state.", "Without a U, r²SCAN can turn an insulating oxide or halide with moments into a metal.", "r²SCAN can give a metal moments that are too large, or that the real one lacks, and can choose the wrong order."], "structure": {"cell": {"a": 9.167}, "sites": [["Sr", "8c", 0.1963, 0.1963, 0.1963], ["Ir", "12e", 0.3634, 0.5, 0], ["O", "12d", 0.3316, 0, 0], ["O", "24f", 0.0179, 0.3472, 0.7148]], "relaxed_in": "r²SCAN", "starting_structure": "a guess, made by putting other elements into another crystal's structure, and relaxing or resizing it with learned potentials"}, "values": {"sites": {"Ir": {"isomer_shift_mm_per_s": -0.22, "quadrupole_splitting_mm_per_s": -4.85, "Vzz_1e21_V_per_m2": -28.4, "asymmetry": 0.82, "Vzz_axis": "along ⟨100⟩ (towards a neighbouring O)", "contact_hyperfine_field_T": null}}}, "ground_state": {"method": "r²SCAN", "program": "dft", "energy_above_hull_meV_per_atom": 12, "magnetic_order": "ferromagnetic"}, "notes_on_the_results": {"notes": ["The parameters are for atoms at rest. Velocities are for the γ ray of 73 keV. The splitting has the sign of eQVzz, for the ground level's tabulated quadrupole moment Q of +751 mb (Stone, IAEA, INDC(NDS)-0833, 2021).", "At Ir the calculation gives a contact hyperfine field of −23.4 T, counted as positive along the crystal's net spin moment.", "By Löwdin's projections in the DFT code, Ir's d orbitals hold 6.87 electrons, and dxy + dx²−y² − (dxz + dyz)/2 − dz² is −0.36, with z along the axis of Vzz. These counts move charge from anions to cations, so they compare only between sites with like neighbours, and to about 0.03 electron. A positive imbalance makes Vzz more positive, but uneven p orbitals, which aren't counted, often outweigh it.", "The isomer shift is against Ir metal, from the density at the nucleus by a straight line that is fitted to the measured shifts of 7 sites. So few sites make the known error itself unsure, and five of them are complex ions, which we calculated in salts of our own choice."]}, "run_times": {"this_property": ["r²SCAN single point with electric field gradients (28 atoms, 256 k-points, spin-polarised): 5.0 min on 4 vCPUs (Intel Xeon).", "r²SCAN single point with electric field gradients on a coarser k-mesh as a check (28 atoms, 6×6×6 k-mesh, spin-polarised): 2.6 min on 4 vCPUs (Intel Xeon).", "r²SCAN single point (28 atoms, 256 k-points, spin-polarised): 56 s on 16 vCPUs (AMD EPYC).", "Together these used 45 vCPU-minutes."]}}